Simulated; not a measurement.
{"formula": "RhCu5", "space_group": "C2/m", "property": "optical response and colour of a metal", "method": {"name": "r²SCAN", "program": "dft", "known_error": "In our tests on 21 metals, its reflectance near 633 nm missed the measured one by 4 percentage points in the median, but by 19 to 28 in copper, TiN and AuAl₂, and in an earlier test by 38 in VN."}, "notes": ["The spectrum is that of independent particles, without local fields or spin–orbit coupling. The free electrons' damping isn't calculated, but taken as 0.1 eV. The transitions between bands are smeared by 0.1 eV, and their lifetimes, which would smooth peaks and dips, are left out.", "A reflectance is a flat surface's at normal incidence, and the colour is that of its mirror reflection in daylight. They and ε are means over polarisations. The film is free-standing and has that mean ε, and the sunlight is AM1.5G. The sphere is far smaller than the wavelength, and a value for a range is a mean over photon energy.", "r²SCAN puts the filled d bands of Cu too high, so any transitions from them begin too low, in a true metal by some tenths of an eV.", "The lowest plasmon is taken as the first energy at which ε₁ rises through zero with an ε₂ under 2, or under 5 if that zero is sharp."], "values": {"unscreened_plasma_energy_of_free_electrons_eV": 4.83, "least_unscreened_plasma_energy_over_polarisations_eV": 4.48, "polarisation_of_plasmon_and_onset": "in the direction in which the crystal conducts best", "lowest_plasmon_eV": null, "interband_onset_eV": null, "reflectance_percent": {"450 nm": 60, "550 nm": 63, "633 nm": 66, "650 nm": 66}, "permittivity_at_633_nm": {"ε1": -10, "ε2": 22}, "interband_ε2": {"0.5 eV": 66, "0.75 eV": 44, "1 eV": 36, "1.25 eV": 39, "1.5 eV": 37, "2 eV": 21, "3 eV": 11, "5 eV": 5.7}, "plasmonic_quality_−ε1/ε2_at_633_nm": 0.47, "colour_CIELAB": {"L*": 84, "a*": 1, "b*": 3, "C*": 3}, "sunlight_absorbed_by_an_opaque_piece_percent": 34, "daylight_through_a_10_nm_film_percent": 22, "width_of_hyperbolic_range_eV": 0.0, "absorption_of_a_small_sphere_in_water_um2_per_um3": {"400 to 700 nm": 16, "700 to 1350 nm": 3.9}, "mean_interband_ε2_from_800_to_2500_nm": 42}, "structure": {"cell": {"a": 7.998, "b": 3.654, "c": 5.119, "beta": 107.07}, "sites": [["Rh", "2a", 0, 0, 0], ["Cu", "2c", 0, 0, 0.5], ["Cu", "4i", 0.3301, 0, 0.6623], ["Cu", "4i", 0.3342, 0, 0.1722]], "relaxed_in": "r²SCAN", "starting_structure": "a calculated one from the Alexandria database"}, "ground_state": {"method": "r²SCAN", "program": "dft", "energy_above_hull_meV_per_atom": 15, "magnetic_order": "none"}, "notes_on_the_results": {"notes": ["The free electrons' plasma energy is 4.83 eV (5.4 nearly perpendicular to the ab plane, 4.5 along b and 4.5 at 3° from a). The plasmon is given for light polarised in the direction in which the crystal conducts best. That polarisation's ε₁ first rises through zero at 9.55 eV, but with an ε₂ of 2.4 that is too damped to count as a plasmon. With such a loss a zero counts only if its width is under a fifth of its energy, and this one's width is more than that energy. That polarisation has no plasmon up to 24 eV.", "Up to 8 eV, the mean ε₂ of the transitions between bands has a local peak of 6.9 at 5.4 eV. For light polarised in the direction in which the crystal conducts best, the ε₂ of the transitions between bands is already over 1 at 0.3 eV, the lowest energy that is looked at, so no onset is given.", "The absorption of a small sphere of it in water has no strong, clear peak between 0.5 and 5 eV, but rises to 70 μm² per μm³ by 5 eV. The sphere's plasmon needs ε₁ near −3.5 and a small ε₂.", "From 4.90 eV to 5.41 eV, ε₁ is negative for one polarisation and positive for another, and that is the widest of several such stretches. But to count as hyperbolic it has to be larger in size than ε₂ in both, and no such range is 0.05 eV wide. Within that stretch it comes nearest at 5.04 eV, where ε is −1.2 + 6.1i at 32° from c and 0.38 + 6.0i at 15° from a."]}, "run_times": {"this_property": ["r²SCAN single point with independent-particle optics (6 atoms, 972 k-points, 29 empty bands): 54 min on 4 vCPUs (AMD EPYC)."]}}